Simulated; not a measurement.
{"material": "amorphous B₀.₆La₀.₄O₀.₉₁N₀.₃₉ on monolayer WSe₂", "family": "amorphous insulators on monolayer channels", "design": {"channel": "WSe2", "host": "B", "guest": "La", "share": 0.4, "nitrogen": 0.3}, "what": "one periodic stack of amorphous B₀.₆La₀.₄O₀.₉₁N₀.₃₉ and monolayer WSe₂, with two interfaces", "formula": "La24W12B36H8N24O58Se24", "method": "A stack is periodic, with one perfect trigonal prismatic sheet of 12 formula units between the two faces of a film of the insulator. The film was melted and quenched alone by the learned potential PET-MAD, with every mass set to 25 u, and four hydrogens on each face, which extra anions balance (two H₂O in an oxide). Restraints kept it within 21 Å, the anions apart, and each hydrogen on an anion near its face. That potential, with D3's dispersion, laid the sheet on the film and set the stack's height. Then r²SCAN+rVV10 relaxed its atoms for up to about eight steps at Γ, and r²SCAN at one other k-point lined up the sheet and the film's middle by the potentials at their atoms. The insulator's edges are medians over 6 cells of the glass alone, which PET-MAD quenched and r²SCAN relaxed. They are from PBE0 with 1/ε∞ of exact exchange, in one snapshot of PET-MAD's zero-point and 300 K vibrations. The sheet is cut from the 2H crystal, as r²SCAN+rVV10 relaxes that. Its edges are the free sheet's in HSE06, each moved as spin–orbit coupling moves r²SCAN's. The code is our DFT code, but for the crystal, the spin–orbit shifts and the glass's ε∞, which are VASP's.", "check_against_measurements": {"summary": "This method failed its check, against 20 barriers for holes by photoemission on MoS₂ and WS₂ of one or more layers. A change of insulator was 1.31 eV off (root mean square), where 0.5 was allowed and predicting no change gives 1.28. The values were 1.0 eV off, and the worst, one each of TiO₂ and ZnO, 2.5 eV. Three changes of channel on silica were 0.95 eV off, against 0.57. Six conduction edges by internal photoemission were from 0.4 eV too low to 1.4 eV too high. These figures are from before hydrogen was tethered to the anions in the melt. The channel's gap, which the barrier for electrons subtracts, is unchecked, as are the density, the permittivity and the bonds.", "properties": {}}, "caveats": ["The barriers rest on the dipoles of the film's faces, which the potential and the assumed amount of hydrogen set, and the standard errors leave that out. The potential feels no long-range field, and nothing keeps a film unpolarised. So a stack's barriers are for the film's middle, between faces whose own can differ by 2 eV. An insulator that is grown on a sheet may meet it quite differently, and its screening of the sheet's gap isn't included.", "A stack has a gap if r²SCAN gives it over 0.3 eV at its one k-point. The others are averaged in, and the mean is unsound if they are the majority.", "By our own rule, a cell is partly crystallised if its cations' strongest Bragg peak is over half a perfect crystal's. Glassy ones have 0.15 to 0.4 of it, and some lie between.", "The hybrid's gaps of these glasses can miss those of real films by about 2 eV either way. Silica's is 9.9 eV against a measured 8.9 (Afanas'ev and Stesmans, 2000).", "The quick quench leaves defects in some films, such as molecules of water, or silicon with under four anions."], "this_stack": {"electron_barrier_ev": 2.623, "hole_barrier_ev": 0.644, "r2scan_gap_at_one_k_point_ev": 1.267}, "mean_of_all_stacks": {"electron_barrier_ev": 2.305, "hole_barrier_ev": 0.961, "percent_with_a_gap": 100.0}, "partly_crystallised": false, "strongest_bragg_peak_of_the_cations": 0.234, "closest_pair_across_without_hydrogen": {"atoms": "Se–N", "angstrom": 3.31}, "hydrogens_on_no_anion": 0, "oxygens_with_two_or_more_hydrogens": 0, "quench_ps": 15.9, "structure_from_learned_potential": {"lattice_angstrom": [[11.424, 0.0, 0.0], [-5.712, 9.894, 0.0], [0.0, 0.0, 27.367]], "sites_fractional": [["W", 0.1599, 0.6679, 0.0567], ["Se", 0.8267, 0.3351, 0.9947], ["Se", 0.8262, 0.3364, 0.1153], ["W", 0.327, 0.0015, 0.0568], ["Se", 0.995, 0.6693, 0.9954], ["Se", 0.9921, 0.6685, 0.1164], ["W", 0.1597, 0.1693, 0.0561], ["Se", 0.8263, 0.8348, 0.9951], ["Se", 0.8266, 0.835, 0.1169], ["W", 0.3262, 0.5014, 0.0563], ["Se", 0.9934, 0.1686, 0.995], ["Se", 0.9933, 0.1692, 0.1171], ["W", 0.4929, 0.8343, 0.0568], ["Se", 0.1604, 0.5023, 0.9953], ["Se", 0.16, 0.5015, 0.1173], ["W", 0.4932, 0.3349, 0.0556], ["Se", 0.1605, 0.002, 0.996], ["Se", 0.1592, 0.0018, 0.1171], ["W", 0.6604, 0.668, 0.056], ["Se", 0.3262, 0.3355, 0.9951], ["Se", 0.327, 0.3348, 0.1169], ["W", 0.8279, 0.002, 0.0562], ["Se", 0.493, 0.6676, 0.9958], ["Se", 0.4938, 0.6677, 0.1172], ["W", 0.659, 0.1688, 0.0556], ["Se", 0.3263, 0.8342, 0.9961], ["Se", 0.3261, 0.834, 0.1182], ["W", 0.8262, 0.5024, 0.0551], ["Se", 0.4917, 0.1671, 0.9949], ["Se", 0.4937, 0.1693, 0.1169], ["W", 0.9925, 0.835, 0.056], ["Se", 0.6593, 0.5016, 0.9945], ["Se", 0.6604, 0.5013, 0.1165], ["W", 0.9938, 0.3354, 0.0558], ["Se", 0.6601, 0.0015, 0.9962], ["Se", 0.6606, 0.0028, 0.1167], ["B", 0.6504, 0.8809, 0.6807], ["O", 0.0547, 0.4223, 0.6705], ["O", 0.3146, 0.3537, 0.372], ["B", 0.8369, 0.4527, 0.3903], ["O", 0.6658, 0.9813, 0.3269], ["O", 0.2985, 0.2432, 0.5954], ["N", 0.8226, 0.7887, 0.7535], ["O", 0.2207, 0.3866, 0.5729], ["O", 0.1485, 0.7119, 0.4737], ["B", 0.8414, 0.8936, 0.7211], ["B", 0.9043, 0.0187, 0.4319], ["La", 0.4621, 0.9875, 0.3465], ["O", 0.6927, 0.243, 0.5267], ["B", 0.9138, 0.7708, 0.8713], ["B", 0.6696, 0.1024, 0.6723], ["La", 0.977, 0.3231, 0.5932], ["La", 0.3387, 0.9443, 0.509], ["B", 0.022, 0.8111, 0.5476], ["B", 0.8592, 0.0697, 0.5136], ["O", 0.8612, 0.5973, 0.7623], ["B", 0.4765, 0.7193, 0.4962], ["N", 0.5757, 0.7473, 0.6638], ["O", 0.5159, 0.4293, 0.7366], ["La", 0.8781, 0.4964, 0.4948], ["La", 0.1893, 0.1798, 0.5084], ["La", 0.649, 0.5123, 0.8195], ["O", 0.5691, 0.2471, 0.8084], ["B", 0.9468, 0.6105, 0.2349], ["O", 0.2293, 0.5417, 0.8313], ["O", 0.9386, 0.1286, 0.4035], ["O", 0.4662, 0.8083, 0.2908], ["O", 0.854, 0.8956, 0.4091], ["O", 0.0489, 0.8146, 0.7426], ["B", 0.0668, 0.0016, 0.6742], ["La", 0.8778, 0.9874, 0.3306], ["N", 0.8809, 0.6748, 0.2468], ["B", 0.6785, 0.1158, 0.5379], ["La", 0.2094, 0.9019, 0.8834], ["O", 0.2824, 0.908, 0.729], ["O", 0.9197, 0.7982, 0.3229], ["La", 0.4793, 0.0091, 0.7816], ["O", 0.1922, 0.8057, 0.8054], ["N", 0.004, 0.9163, 0.8698], ["O", 0.633, 0.4099, 0.5152], ["O", 0.101, 0.6054, 0.7195], ["B", 0.5986, 0.8557, 0.3032], ["B", 0.2396, 0.6691, 0.4795], ["B", 0.9095, 0.7327, 0.7534], ["N", 0.0772, 0.1998, 0.3064], ["O", 0.0929, 0.2193, 0.6314], ["O", 0.9182, 0.1283, 0.7902], ["O", 0.0485, 0.4528, 0.5224], ["N", 0.8559, 0.3024, 0.2311], ["La", 0.2538, 0.6356, 0.2685], ["N", 0.5959, 0.5818, 0.3956], ["B", 0.8955, 0.5906, 0.6027], ["La", 0.0284, 0.5574, 0.8094], ["O", 0.7301, 0.9229, 0.7219], ["N", 0.8067, 0.12, 0.543], ["N", 0.0207, 0.5525, 0.2289], ["N", 0.9127, 0.014, 0.4853], ["La", 0.2889, 0.1769, 0.313], ["La", 0.773, 0.904, 0.821], ["La", 0.7512, 0.7549, 0.4782], ["N", 0.9771, 0.6858, 0.874], ["O", 0.5411, 0.8496, 0.811], ["B", 0.5541, 0.6249, 0.6612], ["La", 0.5047, 0.3442, 0.4251], ["N", 0.0999, 0.9003, 0.2636], ["B", 0.3256, 0.5305, 0.8145], ["O", 0.3008, 0.1071, 0.4522], ["La", 0.1014, 0.3604, 0.3891], ["B", 0.0892, 0.2925, 0.2755], ["N", 0.7285, 0.1668, 0.8099], ["La", 0.4481, 0.7909, 0.5951], ["O", 0.2801, 0.3588, 0.7306], ["B", 0.542, 0.6489, 0.4162], ["O", 0.7337, 0.375, 0.4216], ["O", 0.1689, 0.0057, 0.3784], ["La", 0.6862, 0.594, 0.3146], ["O", 0.4607, 0.1853, 0.3594], ["N", 0.102, 0.3954, 0.2485], ["B", 0.1421, 0.5576, 0.6806], ["O", 0.7909, 0.2106, 0.6611], ["B", 0.1764, 0.8442, 0.7603], ["B", 0.5496, 0.4248, 0.6873], ["O", 0.933, 0.3322, 0.7641], ["B", 0.4589, 0.2201, 0.8426], ["O", 0.469, 0.1939, 0.5482], ["B", 0.5102, 0.8616, 0.8586], ["N", 0.9302, 0.6921, 0.5636], ["La", 0.4096, 0.1324, 0.6357], ["O", 0.7753, 0.7153, 0.8641], ["B", 0.2146, 0.8946, 0.2855], ["N", 0.425, 0.515, 0.7964], ["O", 0.3273, 0.9134, 0.5991], ["O", 0.3523, 0.0925, 0.8366], ["O", 0.1978, 0.7854, 0.3129], ["O", 0.9078, 0.6266, 0.6506], ["O", 0.3396, 0.005, 0.2802], ["N", 0.427, 0.4381, 0.2945], ["O", 0.308, 0.9271, 0.4133], ["B", 0.9641, 0.7897, 0.2773], ["O", 0.2381, 0.6433, 0.6481], ["O", 0.638, 0.9739, 0.6521], ["O", 0.2827, 0.5232, 0.3344], ["O", 0.2094, 0.5405, 0.4588], ["O", 0.7917, 0.4042, 0.8331], ["O", 0.1102, 0.9253, 0.5307], ["O", 0.9677, 0.4786, 0.4027], ["O", 0.604, 0.3485, 0.6748], ["N", 0.3618, 0.7417, 0.5065], ["O", 0.8301, 0.5302, 0.3536], ["B", 0.2065, 0.2853, 0.6042], ["O", 0.0983, 0.3089, 0.4739], ["La", 0.055, 0.2359, 0.7176], ["O", 0.3747, 0.3623, 0.4862], ["O", 0.8867, 0.6755, 0.4527], ["B", 0.3473, 0.4471, 0.3339], ["La", 0.8355, 0.422, 0.6973], ["B", 0.99, 0.4142, 0.2345], ["B", 0.7049, 0.2747, 0.8201], ["La", 0.4708, 0.4661, 0.5578], ["B", 0.5933, 0.2808, 0.531], ["O", 0.865, 0.4629, 0.5907], ["N", 0.5479, 0.696, 0.5353], ["B", 0.3984, 0.4332, 0.7531], ["B", 0.1222, 0.4326, 0.4885], ["B", 0.2625, 0.02, 0.4127], ["N", 0.5264, 0.5012, 0.6507], ["O", 0.5992, 0.8484, 0.8912], ["B", 0.8587, 0.2086, 0.79], ["O", 0.421, 0.899, 0.8714], ["N", 0.5234, 0.7305, 0.4453], ["N", 0.4866, 0.3319, 0.8711], ["O", 0.5593, 0.0045, 0.5429], ["La", 0.0415, 0.738, 0.3925], ["N", 0.1818, 0.0204, 0.6575], ["O", 0.6696, 0.7899, 0.2959], ["O", 0.5682, 0.1002, 0.6983], ["La", 0.1453, 0.7957, 0.6579], ["N", 0.9518, 0.9855, 0.6926], ["H", 0.4232, 0.4813, 0.2623], ["H", 0.1144, 0.923, 0.2274], ["H", 0.8396, 0.2076, 0.228], ["H", 0.7832, 0.3132, 0.2144], ["H", 0.4142, 0.3246, 0.8942], ["H", 0.5948, 0.8736, 0.9245], ["H", 0.9835, 0.9762, 0.8916], ["H", 0.9153, 0.5996, 0.893]]}, "structure_after_r2scan": {"lattice_angstrom": [[11.424, 0.0, 0.0], [-5.712, 9.894, 0.0], [0.0, 0.0, 27.367]], "sites_fractional": [["W", 0.1697, 0.7201, 0.0579], ["Se", 0.8369, 0.3873, 0.9962], ["Se", 0.8359, 0.3881, 0.118], ["W", 0.3375, 0.0542, 0.058], ["Se", 0.0043, 0.7215, 0.9962], ["Se", 0.0031, 0.7202, 0.1186], ["W", 0.17, 0.221, 0.0576], ["Se", 0.8365, 0.8868, 0.9963], ["Se", 0.8368, 0.8867, 0.1189], ["W", 0.3368, 0.5535, 0.0577], ["Se", 0.0032, 0.2205, 0.9966], ["Se", 0.0034, 0.2204, 0.1189], ["W", 0.5032, 0.8865, 0.0579], ["Se", 0.1698, 0.5536, 0.9967], ["Se", 0.1707, 0.5538, 0.1188], ["W", 0.5037, 0.3871, 0.0572], ["Se", 0.1705, 0.0539, 0.9969], ["Se", 0.1698, 0.054, 0.1187], ["W", 0.6703, 0.7203, 0.0577], ["Se", 0.3368, 0.3872, 0.9964], ["Se", 0.3373, 0.387, 0.1186], ["W", 0.8373, 0.0535, 0.0578], ["Se", 0.5031, 0.7194, 0.9969], ["Se", 0.5034, 0.72, 0.1189], ["W", 0.6697, 0.221, 0.0574], ["Se", 0.3363, 0.8867, 0.9971], ["Se", 0.3366, 0.8867, 0.1191], ["W", 0.8368, 0.5545, 0.0571], ["Se", 0.5031, 0.2202, 0.9961], ["Se", 0.504, 0.2213, 0.1188], ["W", 0.003, 0.8868, 0.0576], ["Se", 0.6699, 0.5541, 0.9959], ["Se", 0.6702, 0.5534, 0.1185], ["W", 0.0031, 0.387, 0.0579], ["Se", 0.6705, 0.0541, 0.9972], ["Se", 0.6702, 0.0542, 0.1187], ["B", 0.6526, 0.8777, 0.6806], ["O", 0.0443, 0.4133, 0.6759], ["O", 0.3038, 0.3193, 0.3714], ["B", 0.8281, 0.4209, 0.3892], ["O", 0.6536, 0.9484, 0.321], ["O", 0.326, 0.2487, 0.611], ["N", 0.8309, 0.7883, 0.7529], ["O", 0.2052, 0.3268, 0.5676], ["O", 0.1363, 0.6744, 0.4704], ["B", 0.8508, 0.8944, 0.7205], ["B", 0.898, 0.9887, 0.4322], ["La", 0.4512, 0.9536, 0.3446], ["O", 0.6845, 0.209, 0.5247], ["B", 0.92, 0.803, 0.8689], ["B", 0.6813, 0.097, 0.6772], ["La", 0.9846, 0.3031, 0.5979], ["La", 0.3367, 0.9176, 0.5081], ["B", 0.0225, 0.7754, 0.5436], ["B", 0.8534, 0.044, 0.5152], ["O", 0.8677, 0.5944, 0.7559], ["B", 0.467, 0.689, 0.4944], ["N", 0.5928, 0.7492, 0.6603], ["O", 0.5228, 0.4411, 0.7393], ["La", 0.8744, 0.4604, 0.4947], ["La", 0.1836, 0.1493, 0.509], ["La", 0.6753, 0.543, 0.8179], ["O", 0.5835, 0.2778, 0.8151], ["B", 0.9282, 0.5774, 0.2318], ["O", 0.2594, 0.5875, 0.8284], ["O", 0.9235, 0.0956, 0.4029], ["O", 0.4539, 0.771, 0.2862], ["O", 0.86, 0.8669, 0.4096], ["O", 0.056, 0.8095, 0.7359], ["B", 0.0554, 0.9898, 0.664], ["La", 0.865, 0.9505, 0.3309], ["N", 0.8655, 0.6442, 0.2445], ["B", 0.6767, 0.0857, 0.5379], ["La", 0.2131, 0.9332, 0.8781], ["O", 0.2914, 0.9458, 0.7183], ["O", 0.9098, 0.7654, 0.3215], ["La", 0.4802, 0.0436, 0.7839], ["O", 0.2211, 0.8555, 0.7982], ["N", 0.0112, 0.9453, 0.874], ["O", 0.6304, 0.3795, 0.5166], ["O", 0.1343, 0.6165, 0.7202], ["B", 0.5868, 0.8206, 0.2985], ["B", 0.2305, 0.6363, 0.4772], ["B", 0.9161, 0.7308, 0.7489], ["N", 0.0625, 0.1604, 0.3045], ["O", 0.1205, 0.2312, 0.6444], ["O", 0.911, 0.1306, 0.7958], ["O", 0.0471, 0.4169, 0.5223], ["N", 0.8289, 0.2679, 0.2285], ["La", 0.2347, 0.6006, 0.2703], ["N", 0.5874, 0.5532, 0.395], ["B", 0.8928, 0.5527, 0.6021], ["La", 0.0485, 0.5811, 0.8034], ["O", 0.7363, 0.9212, 0.7212], ["N", 0.8082, 0.0979, 0.5468], ["N", 0.9998, 0.5171, 0.2243], ["N", 0.9002, 0.9841, 0.4855], ["La", 0.2766, 0.142, 0.3118], ["La", 0.7493, 0.9053, 0.8149], ["La", 0.7415, 0.7244, 0.4782], ["N", 0.9838, 0.7172, 0.8653], ["O", 0.5271, 0.8744, 0.8126], ["B", 0.5694, 0.6253, 0.6609], ["La", 0.4968, 0.3147, 0.4246], ["N", 0.088, 0.8648, 0.2617], ["B", 0.3588, 0.5809, 0.8115], ["O", 0.2988, 0.081, 0.4507], ["La", 0.0887, 0.3264, 0.3882], ["B", 0.0643, 0.2535, 0.276], ["N", 0.7324, 0.1868, 0.8144], ["La", 0.4426, 0.7651, 0.5945], ["O", 0.2887, 0.3778, 0.7422], ["B", 0.5346, 0.6233, 0.4146], ["O", 0.7252, 0.3428, 0.4206], ["O", 0.1629, 0.976, 0.378], ["La", 0.6741, 0.5602, 0.314], ["O", 0.4513, 0.1525, 0.3574], ["N", 0.0715, 0.3598, 0.2523], ["B", 0.1446, 0.5472, 0.6809], ["O", 0.8078, 0.1921, 0.6637], ["B", 0.191, 0.8739, 0.7517], ["B", 0.5408, 0.4163, 0.6898], ["O", 0.9429, 0.3432, 0.7703], ["B", 0.4701, 0.2603, 0.8457], ["O", 0.4625, 0.1628, 0.5498], ["B", 0.5095, 0.8942, 0.861], ["N", 0.9429, 0.6598, 0.5649], ["La", 0.3908, 0.0982, 0.6401], ["O", 0.7804, 0.7474, 0.864], ["B", 0.2023, 0.8612, 0.2843], ["N", 0.4606, 0.5679, 0.7934], ["O", 0.322, 0.8863, 0.5974], ["O", 0.3593, 0.1351, 0.8385], ["O", 0.1841, 0.7538, 0.3132], ["O", 0.8969, 0.5857, 0.6503], ["O", 0.3282, 0.9701, 0.2778], ["N", 0.4167, 0.402, 0.294], ["O", 0.3027, 0.898, 0.4128], ["B", 0.9515, 0.7563, 0.2756], ["O", 0.2302, 0.6166, 0.6426], ["O", 0.6202, 0.9652, 0.657], ["O", 0.2717, 0.4872, 0.3324], ["O", 0.204, 0.5077, 0.4571], ["O", 0.8114, 0.4296, 0.8372], ["O", 0.1016, 0.8868, 0.5221], ["O", 0.9588, 0.4441, 0.4001], ["O", 0.5747, 0.3213, 0.6798], ["N", 0.3528, 0.7122, 0.5041], ["O", 0.8205, 0.4997, 0.3528], ["B", 0.2177, 0.2683, 0.6104], ["O", 0.0962, 0.2758, 0.4715], ["La", 0.0658, 0.2412, 0.7262], ["O", 0.3741, 0.3297, 0.4882], ["O", 0.8737, 0.6387, 0.4546], ["B", 0.3369, 0.4118, 0.3331], ["La", 0.8101, 0.3855, 0.7008], ["B", 0.9637, 0.379, 0.2346], ["B", 0.7189, 0.3004, 0.8255], ["La", 0.4771, 0.4391, 0.5596], ["B", 0.5871, 0.2484, 0.5316], ["O", 0.8571, 0.4246, 0.5888], ["N", 0.5346, 0.66, 0.5333], ["B", 0.4158, 0.4607, 0.7572], ["B", 0.1197, 0.399, 0.4872], ["B", 0.2582, 0.9917, 0.412], ["N", 0.5332, 0.4988, 0.6518], ["O", 0.6026, 0.8808, 0.8914], ["B", 0.8613, 0.22, 0.7956], ["O", 0.4263, 0.9367, 0.8764], ["N", 0.5207, 0.7085, 0.4438], ["N", 0.4992, 0.3759, 0.8719], ["O", 0.559, 0.9703, 0.54], ["La", 0.0289, 0.7116, 0.3941], ["N", 0.1443, 0.9808, 0.6358], ["O", 0.6594, 0.756, 0.2925], ["O", 0.6049, 0.1234, 0.7077], ["La", 0.13, 0.769, 0.6515], ["N", 0.962, 0.9915, 0.6934], ["H", 0.4137, 0.4471, 0.2622], ["H", 0.1038, 0.8911, 0.2258], ["H", 0.8013, 0.1737, 0.2404], ["H", 0.7489, 0.2816, 0.2238], ["H", 0.4208, 0.3745, 0.8898], ["H", 0.6085, 0.9182, 0.9235], ["H", 0.978, 0.0119, 0.8789], ["H", 0.9232, 0.628, 0.8829]]}, "definitions": "The barrier for holes is the channel's valence edge less the insulator's, and that for electrons is the insulator's conduction edge less the channel's. By our own rule, the glass's valence edge passes over one filled level for every 20 anions, which in oxides usually puts it 0.2 to 0.7 eV under the highest, and with nitrogen can put it further. Its conduction edge passes over up to as many empty levels that are spread over fewer than ten atoms.", "run_times": ["r²SCAN and HSE06 on the channel in our DFT code, 2 runs (3 to 12 atoms): 24 to 45 s each on 16 vCPUs (AMD EPYC, Intel Xeon).", "melt, quench and vibrations of the glass with PET-MAD, 6 runs (115 atoms): 1,435 to 3,580 s each on 4 vCPUs (AMD EPYC, Intel Xeon).", "r²SCAN relaxation of the glass in our DFT code, 6 runs (115 atoms): 233 to 1,239 s each on 16 vCPUs (AMD EPYC, Intel Xeon).", "levels of the glass in our DFT code, once with HSE06 and twice with dielectric-dependent PBE0, 6 runs (115 atoms): 185 to 329 s each on 16 vCPUs (AMD EPYC).", "melt and quench of the film with PET-MAD, 16 runs (150 atoms): 1,401 to 4,315 s each on 4 vCPUs (AMD EPYC, Intel Xeon).", "relaxation of the sheet on the film with PET-MAD and D3, 16 runs (186 atoms): 376 to 852 s each on 4 vCPUs (AMD EPYC, Intel Xeon).", "r²SCAN+rVV10 relaxation of the stack in our DFT code, 16 runs (186 atoms): 89 to 483 s each on 16 vCPUs (AMD EPYC, Intel Xeon)."]}